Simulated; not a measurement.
{"formula": "Ni5Rh2", "space_group": "C2/c", "property": "magnetic ground state among collinear orders", "method": {"name": "r²SCAN", "program": "dft", "known_error": "On metals of V to Ni other than oxides and halides in our tests, it told rightly whether a magnet has a net moment or is an antiferromagnet in 82 of 96, made strong magnets' net moments 14% too large on average, and gave moments to 13 of 22 that have no magnetic order. Its competing phases and elements may have used any of our builds. Put on one zero, their energies agreed within 0.13 meV per atom in nine of ten, but about one magnetic run in fifty ended in another state."}, "notes": ["The moments are spins alone, and a site's is that within a sphere whose radius is about 0.4 of its atom's shortest bond.", "A label such as Ni1 counts that element's sites, in the structure's order.", "Moments that are too large can reverse the polarisation's sign, as they do in iron.", "In our tests r²SCAN made most magnetic metals' net moments too large, a few by over half. A weak moment can be several times too large, and even a large one may not be real."], "caution": "Some of these results are doubtful; see the notes after them.", "values": {"magnetic_order": "ferromagnetic", "kind_of_order_is_decided_in_this_method": true, "net_moment_μB_per_formula_unit": 6.12, "magnetisation_T": 0.87, "site_moments_μB": {"Ni1": 0.92, "Ni2": 0.93, "Ni3": 0.91, "Rh": 0.96}, "spin_polarisation_at_fermi_level_percent": -78, "list_of_orders": [{"order": "parallel spins", "energy_meV_per_magnetic_atom": 0}, {"order": "spins opposed in all of the Ni2–Ni2 pairs at 2.48 Å, all of the Ni3–Rh pairs at 2.49 Å and 1/3 of the Ni2–Ni3 pairs at 2.52 Å (0.4 to 0.9 μB on Ni)", "energy_meV_per_magnetic_atom": 61}, {"order": "spins opposed in half of the Ni2–Ni2 pairs at 2.48 Å, half of the Ni3–Rh pairs at 2.49 Å and 1/6 of the Ni2–Ni3 pairs at 2.52 Å (0.4 μB on Rh)", "energy_meV_per_magnetic_atom": 72}]}, "structure": {"cell": {"a": 11.301, "b": 4.397, "c": 6.585, "beta": 93.86}, "sites": [["Ni", "4e", 0, 0.1643, 0.25], ["Ni", "8f", 0.1459, 0.1651, 0.9638], ["Ni", "8f", 0.2138, 0.3273, 0.3189], ["Rh", "8f", 0.0759, 0.3273, 0.6056]], "relaxed_in": "r²SCAN", "starting_structure": "a calculated one from the Alexandria database"}, "ground_state": {"method": "r²SCAN", "program": "dft", "energy_above_hull_meV_per_atom": 31}, "notes_on_the_results": {"notes": ["By their coarse meshes of k-points, the list's energies can be several meV off.", "The polarisation is averaged over about 0.1 eV, and is negative since it favours the minority spin.", "This is the lowest state found from 32 collinear starts. The list's distances and energies, per Ni or Rh atom, are from rougher runs with fewer k-points, on the structure relaxed from parallel spins. With the two compared states relaxed and with the full k-points, the best other state lies 59 meV per Ni or Rh atom higher. The list leaves out further states, from +82 up.", "The ground state leaves out spin–orbit coupling, which is strong on Rh, and can change or remove the moments, and with them the order and any gap."]}}